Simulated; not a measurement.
{"material": "amorphous SiO₂/largely crystalline HfO₂ with an oxide layer of 75% Dy and 25% Al", "family": "dipole layers between amorphous silica and largely crystalline hafnia", "design": {"dopant": "Dy", "codopant": "Al", "share": 25}, "added_cations_1e14_per_cm2": {"Al": 1.81, "Dy": 5.44}, "method": "Learned potentials made this structure. NEP89 quenched the two films, and PET-MAD relaxed them, and then, with every mass set to 25 u, melted the middle of the stack at 5000 K, held it at 3200 K for 4.5 ps, cooled it to 1400 K in 9 ps and then to 100 K, and relaxed it. r²SCAN in our DFT code at 500 eV (PAW, Γ point, dipole correction) then relaxed it for up to 12 steps, towards 0.12 eV/Å. Atoms tagged 0 stayed where the potentials put them, and those tagged 2 moved as one body. The undoped stacks' and crystalline oxides' values were calculated beforehand in our DFT code, with the same PAW files. A threshold shift is the vacuum step of a blank, which is the same stack with a layer of HfO₂, less this stack's. The learned potential is poor for open 4f shells, so it melted Y in place of Dy, and only the DFT relaxation tells the two apart. There Dy is trivalent, with its 4f electrons held in the core, so their levels are left out of the gap.", "check_against_measurements": "This method missed its check: for six elements, differences between mean shifts were 0.32 V off, where 0.25 was allowed and predicting no change gives 0.44. That supports a large change's direction, and not its size. The other quantities are unchecked. Measured with Al alone, in other stacks: +40 mV for each 10¹⁴/cm² (Suarez-Segovia et al., IEEE Electron Device Letters), and +0.12 V for 0.56 nm of its oxide (Zheng et al., IEEE Transactions on Electron Devices, 2022). Measured with Dy alone, in other stacks: about −0.25 V from a 1 nm cap, of which an unknown share reached the interface (Van Elshocht et al., Journal of Vacuum Science and Technology B 27, 209, 2009).", "limits": "There is no silicon channel, gate metal or fixed charge, and the layer was put at the interface by hand. The potentials have no explicit long-range electrostatics. PET-MAD's energies favour large dipoles more than r²SCAN's do, so it probably exaggerates differences between layers. The slab's free faces can set its gap. The melt's height is fixed by an assumed volume for each oxide, which the added thickness mostly repeats.", "note": "This is one small glass. Its step scatters from glass to glass by 0.6 to 1.2 V, depending on the layer, so only the mean of many is a prediction. A state's shares are as our DFT code divides it among the atoms, and another division would give other shares.", "caution": "Some of these results are doubtful; see the notes after them.", "zero_of_the_shifts": "The blank only adds HfO₂ to HfO₂, which should shift nothing, yet its vacuum step lies 0.26 ± 0.05 V from that of the stack with no layer, for an unknown cause. So the zero of these shifts is unsure by about that much, and those from the blank were mostly more negative than the measured ones.", "threshold_shift_of_all_cells_V": {"mean": -0.287, "standard_error": 0.082, "cells": 128, "mean_from_the_stack_with_no_layer": -0.023}, "r2SCAN": {"vacuum_step_hafnia_less_silica_eV": -0.085, "slab_gap_eV": 3.468, "highest_filled_state_shares": {"O": 0.94, "Si": 0.0, "Hf": 0.03, "Al": 0.0, "Dy": 0.03}, "lowest_empty_state_shares": {"O": 0.65, "Si": 0.14, "Hf": 0.0, "Al": 0.01, "Dy": 0.2}, "threshold_shift_V": -1.538, "largest_force_left_eV_per_angstrom": 0.119, "dopants": {"Al": {"effective_coordination_number": 3.91, "oxygen_bond_angstrom": 1.77, "share_of_its_oxygens_on_Si": 0.5, "share_of_its_oxygens_on_Hf": 0.38}, "Dy": {"effective_coordination_number": 4.47, "oxygen_bond_angstrom": 2.203, "share_of_its_oxygens_on_Si": 0.36, "share_of_its_oxygens_on_Hf": 0.68}}, "Si_O_Si_bridges": 43, "oxygens_on_one_Si": 10, "O_O_bonds": 0}, "structure_from_the_learned_potentials": {"cell_angstrom": [10.5, 10.5, 29.0], "elements": "O Si O Si O O O Si Si Si Si O O O O O O O Si O O O O O O O O Si Si O O O Si Si Si Si O O O O O Si O Si Si O O Si O O O Si Si Si O O Si O O O O O O O O O O Si Si O O Si O O O O Hf O Hf O Hf O O O O O O O Hf O O O O Hf O Hf Hf Hf Hf Hf O O O O O O O O Hf Hf O O O O O O O O Hf Hf O O Hf O Hf O O Hf O Hf O Hf O O Hf O Hf O Hf Hf O Hf O O O O O O O O O Al Al O Dy O O Dy Dy O Dy Dy Dy O", "tags": "11100011011101111000110011011101001011001111000111100000000100000100000112211211111112122112122122112222121111211122211212222222211211212212112211111111111111111111", "positions_angstrom": [[0.144, 3.79, 13.858], [3.345, 1.912, 12.064], [6.439, 2.357, 9.892], [8.991, 2.382, 6.317], [5.299, 9.043, 7.216], [9.316, 6.219, 5.231], [3.911, 8.777, 12.478], [9.175, 1.484, 11.395], [4.609, 7.704, 7.799], [0.754, 5.337, 10.058], [6.331, 2.561, 11.498], [1.649, 10.335, 10.09], [9.418, 9.768, 7.579], [7.722, 1.91, 12.12], [6.994, 5.538, 9.706], [1.496, 6.714, 9.782], [4.238, 5.126, 9.747], [3.86, 3.095, 8.105], [1.38, 1.75, 6.676], [6.755, 5.609, 5.224], [2.374, 3.108, 12.529], [4.558, 7.859, 9.366], [10.026, 8.776, 5.23], [5.055, 3.831, 5.965], [6.738, 4.845, 17.997], [10.32, 2.606, 11.555], [8.08, 2.36, 7.671], [5.675, 5.349, 10.605], [0.786, 3.611, 12.437], [2.189, 9.282, 14.584], [10.437, 7.407, 7.429], [8.775, 1.201, 9.851], [5.292, 5.45, 5.897], [2.692, 6.386, 6.248], [2.634, 0.868, 9.333], [8.342, 5.941, 8.857], [5.23, 6.556, 11.601], [9.686, 5.39, 9.594], [0.071, 2.704, 6.59], [8.96, 0.892, 5.613], [1.759, 4.163, 9.47], [2.544, 9.497, 13.067], [0.781, 5.038, 11.661], [0.459, 9.653, 10.945], [9.948, 10.167, 6.08], [8.339, 5.241, 7.416], [8.464, 3.611, 5.398], [7.495, 1.553, 8.926], [9.945, 0.091, 11.808], [1.403, 8.839, 12.037], [3.218, 1.844, 10.473], [4.161, 2.634, 6.582], [5.199, 0.071, 7.731], [8.218, 5.172, 5.797], [0.951, 0.298, 6.078], [2.693, 2.35, 5.911], [10.4, 7.28, 5.798], [2.547, 5.174, 7.341], [3.906, 0.121, 8.71], [10.146, 8.733, 9.916], [8.208, 7.57, 8.698], [5.4, 6.366, 7.264], [3.919, 6.022, 5.214], [6.625, 0.3, 8.439], [1.715, 1.569, 8.24], [2.846, 0.589, 12.854], [4.995, 1.237, 6.605], [9.597, 8.398, 8.429], [3.162, 4.442, 8.669], [3.12, 7.67, 7.142], [1.366, 6.71, 5.396], [5.514, 6.966, 15.644], [1.147, 6.017, 15.818], [1.852, 9.671, 23.782], [1.854, 6.173, 23.786], [5.99, 6.049, 20.217], [2.217, 4.555, 19.698], [1.851, 2.671, 23.782], [4.846, 9.759, 17.914], [0.841, 6.15, 20.179], [2.408, 0.668, 19.778], [3.152, 9.014, 17.204], [1.357, 2.629, 20.094], [2.044, 2.787, 15.897], [4.607, 0.363, 15.904], [4.258, 4.424, 21.772], [8.461, 6.308, 19.816], [9.507, 4.429, 21.771], [3.003, 7.922, 23.358], [3.728, 1.0, 18.368], [0.772, 9.72, 20.17], [9.511, 7.921, 21.773], [3.336, 9.412, 19.772], [3.0, 0.922, 23.355], [6.778, 0.924, 21.969], [0.59, 4.114, 15.757], [0.417, 9.671, 22.253], [5.668, 6.173, 22.257], [1.967, 7.972, 19.738], [7.266, 7.912, 19.596], [9.504, 0.928, 21.77], [1.532, 4.424, 21.968], [9.544, 9.675, 23.721], [9.542, 2.676, 23.722], [6.595, 2.652, 20.172], [9.545, 6.173, 23.728], [5.032, 1.864, 12.33], [9.179, 3.828, 19.086], [8.131, 1.381, 16.524], [7.526, 4.49, 19.871], [6.782, 4.425, 21.966], [1.063, 4.342, 18.061], [3.124, 6.45, 19.192], [0.722, 8.025, 18.156], [4.254, 0.923, 21.772], [7.105, 6.173, 23.785], [4.295, 9.674, 23.73], [8.987, 1.182, 18.609], [7.288, 0.775, 19.736], [8.249, 0.924, 23.354], [5.956, 9.786, 20.098], [4.295, 6.171, 23.726], [8.254, 7.922, 23.356], [1.537, 7.923, 21.966], [3.0, 4.421, 23.356], [7.101, 2.675, 23.783], [6.785, 7.922, 21.968], [5.664, 2.674, 22.256], [7.103, 9.672, 23.783], [9.918, 9.625, 18.391], [1.088, 0.696, 18.171], [5.665, 9.672, 22.257], [8.477, 9.548, 19.842], [9.476, 10.072, 16.502], [0.415, 2.674, 22.253], [4.425, 6.253, 16.615], [8.252, 4.424, 23.356], [1.529, 0.922, 21.966], [0.018, 2.534, 18.408], [0.417, 6.174, 22.256], [3.93, 4.07, 18.937], [4.902, 5.751, 18.518], [4.26, 7.929, 21.775], [4.291, 2.673, 23.725], [6.636, 8.688, 13.394], [9.916, 2.466, 16.512], [5.652, 7.84, 18.436], [6.898, 6.151, 15.499], [9.227, 5.09, 16.442], [6.001, 4.13, 11.643], [6.672, 0.485, 17.819], [5.334, 7.703, 12.928], [7.535, 4.672, 16.371], [4.539, 7.007, 14.321], [3.179, 7.382, 10.774], [5.894, 8.528, 16.003], [8.512, 7.993, 17.799], [8.065, 8.612, 15.644], [5.7, 0.057, 14.18], [7.25, 3.019, 15.914], [2.6, 7.472, 15.873], [9.973, 6.11, 18.214], [2.556, 0.784, 16.349], [7.582, 0.23, 14.992]]}, "structure_after_r2SCAN": {"cell_angstrom": [10.5, 10.5, 29.0], "elements": "O Si O Si O O O Si Si Si Si O O O O O O O Si O O O O O O O O Si Si O O O Si Si Si Si O O O O O Si O Si Si O O Si O O O Si Si Si O O Si O O O O O O O O O O Si Si O O Si O O O O Hf O Hf O Hf O O O O O O O Hf O O O O Hf O Hf Hf Hf Hf Hf O O O O O O O O Hf Hf O O O O O O O O Hf Hf O O Hf O Hf O O Hf O Hf O Hf O O Hf O Hf O Hf Hf O Hf O O O O O O O O O Al Al O Dy O O Dy Dy O Dy Dy Dy O", "tags": "11100011011101111000110011011101001011001111000111100000000100000100000112211211111112122112122122112222121111211122211212222222211211212212112211111111111111111111", "positions_angstrom": [[0.398, 3.707, 14.036], [3.378, 1.797, 12.083], [6.433, 2.348, 9.898], [8.991, 2.382, 6.317], [5.299, 9.043, 7.216], [9.316, 6.219, 5.231], [3.749, 8.38, 12.631], [9.166, 1.467, 11.436], [4.609, 7.704, 7.799], [0.739, 5.296, 10.113], [6.306, 2.54, 11.501], [1.647, 10.301, 10.103], [9.418, 9.768, 7.579], [7.684, 1.858, 12.163], [6.994, 5.501, 9.663], [1.462, 6.684, 9.853], [4.239, 5.125, 9.772], [3.86, 3.095, 8.105], [1.38, 1.75, 6.676], [6.755, 5.609, 5.224], [2.407, 2.996, 12.529], [4.535, 7.861, 9.362], [10.026, 8.776, 5.23], [5.055, 3.831, 5.965], [7.42, 4.547, 18.07], [10.275, 2.593, 11.699], [8.08, 2.36, 7.671], [5.716, 5.345, 10.618], [0.839, 3.544, 12.54], [2.351, 9.171, 14.71], [10.437, 7.407, 7.429], [8.776, 1.261, 9.876], [5.292, 5.45, 5.897], [2.692, 6.386, 6.248], [2.623, 0.844, 9.347], [8.342, 5.941, 8.857], [5.349, 6.592, 11.57], [9.672, 5.376, 9.62], [0.071, 2.704, 6.59], [8.96, 0.892, 5.613], [1.76, 4.159, 9.466], [2.553, 9.371, 13.154], [0.795, 4.951, 11.71], [0.464, 9.622, 10.977], [9.948, 10.167, 6.08], [8.339, 5.241, 7.416], [8.464, 3.611, 5.398], [7.495, 1.557, 8.936], [9.914, 0.063, 11.799], [1.335, 8.83, 12.129], [3.233, 1.801, 10.481], [4.161, 2.634, 6.582], [5.199, 0.071, 7.731], [8.218, 5.172, 5.797], [0.951, 0.298, 6.078], [2.693, 2.35, 5.911], [10.4, 7.28, 5.798], [2.547, 5.174, 7.341], [3.906, 0.121, 8.71], [10.153, 8.725, 9.911], [8.208, 7.57, 8.698], [5.4, 6.366, 7.264], [3.919, 6.022, 5.214], [6.625, 0.3, 8.439], [1.715, 1.569, 8.24], [2.916, 0.414, 12.779], [4.995, 1.237, 6.605], [9.597, 8.398, 8.429], [3.162, 4.442, 8.669], [3.12, 7.67, 7.142], [1.366, 6.71, 5.396], [6.242, 6.67, 15.636], [1.988, 5.647, 15.806], [2.615, 9.314, 23.941], [2.616, 5.816, 23.945], [6.621, 5.713, 20.316], [2.951, 4.211, 19.807], [2.614, 2.314, 23.942], [5.478, 9.412, 17.874], [1.564, 5.771, 20.333], [3.14, 0.312, 19.875], [3.816, 8.666, 17.126], [2.083, 2.284, 20.222], [2.647, 2.421, 15.733], [5.196, 0.041, 15.884], [5.02, 4.067, 21.932], [9.093, 5.964, 20.036], [10.27, 4.072, 21.93], [3.766, 7.565, 23.517], [4.385, 0.638, 18.388], [1.522, 9.389, 20.336], [10.274, 7.564, 21.932], [4.035, 9.037, 19.746], [3.763, 0.565, 23.514], [7.541, 0.567, 22.128], [1.254, 3.815, 15.859], [1.18, 9.314, 22.412], [6.431, 5.816, 22.416], [2.666, 7.598, 19.921], [7.9, 7.59, 19.764], [10.267, 0.571, 21.929], [2.295, 4.067, 22.127], [10.307, 9.318, 23.88], [10.305, 2.319, 23.881], [7.263, 2.298, 20.313], [10.308, 5.816, 23.887], [5.041, 1.863, 12.33], [9.834, 3.551, 19.224], [8.861, 1.025, 16.696], [8.134, 4.154, 19.979], [7.545, 4.068, 22.126], [1.759, 3.989, 18.167], [3.809, 6.116, 19.276], [1.373, 7.671, 18.39], [5.017, 0.566, 21.931], [7.868, 5.816, 23.944], [5.058, 9.317, 23.889], [9.648, 0.881, 18.815], [7.93, 0.412, 19.875], [9.012, 0.567, 23.513], [6.668, 9.398, 20.29], [5.058, 5.814, 23.885], [9.017, 7.565, 23.516], [2.3, 7.566, 22.126], [3.763, 4.064, 23.516], [7.864, 2.318, 23.943], [7.548, 7.565, 22.127], [6.427, 2.317, 22.415], [7.866, 9.315, 23.942], [10.642, 9.301, 18.651], [1.763, 0.376, 18.324], [6.428, 9.315, 22.416], [9.16, 9.219, 20.041], [10.195, 9.766, 16.762], [1.178, 2.317, 22.412], [5.123, 5.994, 16.604], [9.015, 4.067, 23.515], [2.292, 0.566, 22.125], [0.678, 2.228, 18.607], [1.18, 5.817, 22.416], [4.647, 3.77, 19.0], [5.574, 5.485, 18.543], [5.022, 7.572, 21.934], [5.054, 2.316, 23.884], [6.454, 9.177, 12.969], [10.621, 2.145, 16.704], [6.329, 7.543, 18.52], [7.587, 5.782, 15.508], [9.924, 4.816, 16.612], [6.038, 4.123, 11.646], [7.354, 0.109, 17.929], [5.459, 7.829, 12.874], [8.242, 4.346, 16.456], [5.273, 6.865, 14.316], [3.226, 7.237, 10.796], [6.693, 8.181, 16.058], [9.195, 7.659, 18.031], [8.851, 8.269, 15.972], [6.485, 0.312, 14.268], [7.958, 2.657, 16.019], [3.314, 7.222, 15.689], [10.614, 5.753, 18.478], [3.117, 0.444, 16.396], [8.337, -0.155, 15.159]]}, "notes_on_the_results": {"known_limit": "Where our DFT code holds a lanthanide's 4f shell in the core, it uses pslibrary's PAW files with an added f projector. That projector was set by agreement with VASP, so a repeat in VASP isn't wholly independent. "}, "run_times": ["melt and quench of 2 cells with the learned potential PET-MAD, 64 runs (164 atoms): 2,226 to 5,604 s each on 4 vCPUs (AMD EPYC, Intel Xeon).", "r²SCAN relaxation in our DFT code, 128 runs (164 atoms): 126 to 999 s each on 16 vCPUs (AMD EPYC, Intel Xeon).", "HSE06 single point in our DFT code, 4 runs (164 atoms): 630 to 1,630 s each on 16 vCPUs (AMD EPYC, Intel Xeon)."]}